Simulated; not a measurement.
{"formula": "Ni2Ir", "space_group": "Immm", "property": "Bader charges", "method": {"name": "r²SCAN, with Bader's analysis of the density", "program": "our DFT code", "known_error": "In our tests on over 100 crystals, our DFT code's and VASP's mean charges of an element differed by 0.01 e in the median, and by about 0.3 e at most, in perchlorates, where our DFT code's match a calculation with all the electrons."}, "notes": ["A Bader charge is not an oxidation state: in a salt it's usually smaller, and in an alloy it also counts how the atoms share the space.", "Our own script averages the atoms' charges, and gives any maximum of the density on a bond between two like atoms of a non-metal or metalloid to those atoms.", "Electrons between the atoms, as in an electride, count as an atom's unless the density has a maximum there.", "The values leave out spin–orbit coupling.", "The remaining notes are on the crystal's structure and ground state.", "The magnetic orders were compared without spin–orbit coupling, which is strong on Ir, and can change which is lowest.", "r²SCAN can give a metal moments that are too large, or that the real one lacks, and can choose the wrong order."], "structure": {"cell": {"a": 2.605, "b": 3.62, "c": 7.633}, "sites": [["Ni", "4i", 0, 0, 0.3331], ["Ir", "2a", 0, 0, 0]], "relaxed_in": "r²SCAN", "starting_structure": "a calculated one from the Alexandria database"}, "values": {"mean_charges_e": {"Ni": 0.22, "Ir": -0.43}, "mean_basin_volumes_Å3": {"Ni": 10.1, "Ir": 15.8}}, "ground_state": {"method": "r²SCAN", "program": "our DFT code", "energy_above_hull_meV_per_atom": 33, "magnetic_order": "ferromagnetic"}, "run_times": {"this_property": ["Our DFT code, r²SCAN single point with Bader charges (3 atoms, 6,000 k-points, spin-polarised): 32 s on 16 vCPUs (AMD EPYC)."]}}